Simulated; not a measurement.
{"formula": "C12H14AgF6N6P", "space_group": "C2/c", "property": "surface energy and band edges", "of": {"face": "(1 0 0)", "termination": "H, with H at 0.34 Å, C (out of CN) at 0.74 Å, C at 0.95 Å, half a plane of Ag at 1.15 Å, N (out of CN) at 1.51 Å, N at 1.84 Å and C at 2.43 Å beneath it as cut"}, "method": {"name": "r²SCAN+rVV10 on a slab", "program": "dft"}, "notes": ["The cut isn't flat, but goes round some atoms.", "The cut breaks 2.0 Ag–N (2.11 Å) bonds per nm², besides 2.0 Ag–N (2.97 Å) contacts, for the two new faces together.", "The slab is bare and stoichiometric. A learned potential (PET-OMat) chose its cut and starting positions, from which r²SCAN+rVV10 relaxed it, with its middle held.", "The remaining notes are on the crystal's structure and ground state.", "r²SCAN+rVV10 puts Cu's and Ag's filled d levels too high, so such a compound's gap is typically 0.6 to 1.1 eV too narrow, and can close."], "caution": "Some of these results are doubtful; see the notes after them.", "values": {"surface_energy_J_per_m2": null, "ionisation_energy_eV": null, "electron_affinity_eV": null}, "structure": {"cell": {"a": 15.405, "b": 6.418, "c": 15.743, "beta": 106.89}, "sites": [["Ag", "4c", 0.25, 0.25, 0], ["C", "8f", 0.0322, 0.0575, 0.4277], ["C", "8f", 0.0562, 0.1459, 0.0621], ["C", "8f", 0.1524, 0.1563, 0.5619], ["C", "8f", 0.1632, 0.3513, 0.5248], ["C", "8f", 0.2227, 0.0644, 0.3485], ["C", "8f", 0.2363, 0.2546, 0.3125], ["P", "4e", 0, 0.5687, 0.25], ["N", "8f", 0.0949, 0.0073, 0.5143], ["N", "8f", 0.2028, 0.1074, 0.6444], ["N", "8f", 0.2256, 0.4856, 0.5696], ["H", "8f", 0.0174, 0.0873, 0.8901], ["H", "8f", 0.0438, 0.2899, 0.0232], ["H", "8f", 0.063, 0.1622, 0.3906], ["H", "8f", 0.1041, 0.1779, 0.1264], ["H", "8f", 0.1227, 0.3998, 0.4596], ["H", "8f", 0.1722, 0.0467, 0.8131], ["H", "8f", 0.1955, 0.2975, 0.2463], ["F", "4e", 0, 0.317, 0.25], ["F", "4e", 0, 0.8202, 0.25], ["F", "8f", 0.0559, 0.4323, 0.6774], ["F", "8f", 0.0947, 0.4298, 0.8298]], "relaxed_in": "r²SCAN+rVV10", "starting_structure": "a measured one from the Crystallography Open Database", "slab": {"atoms": 240, "thickness_A": 22.1, "surface_cell": {"a": 6.42, "b": 15.74, "gamma": 90.0}}}, "ground_state": {"method": "r²SCAN+rVV10", "program": "dft", "energy_above_hull_meV_per_atom": 222, "magnetic_order": "none"}, "notes_on_the_results": {"notes": ["More than 3.5 Å below the face, neighbouring atoms move 1.3 Å against each other as the slab relaxes, so it may no longer be a piece of this crystal. So its figures are unreliable, and none is given as a value.", "The remaining notes are on the crystal's structure and ground state.", "Its volume ends 5% smaller than in the measured structure from which it began. The calculation leaves out thermal and zero-point expansion."], "on_the_method": {"known_error": "None applies, since it gives no value."}}, "run_times": {"this_property": ["The learned potential PET-OMat, first guess at the structure, which DFT may not use (80 atoms): 42 s on 4 vCPUs (AMD EPYC).", "The learned potential PET-OMat, screening and relaxations of candidate slabs, 8 runs: from 9 s (at most 128 atoms) to 26 min (at most 200 atoms, 7 faces) on 16 vCPUs, summing to 64 min.", "r²SCAN+rVV10 single point, 19 runs: from 17 s (80 atoms, 30 k-points) to 12 min (240 atoms, 28 k-points, cell with vacuum) on 16 vCPUs, summing to 73 min.", "r²SCAN+rVV10 relaxation in a fixed cell, 4 runs (cell with vacuum): from 2.0 min (160 atoms, 6 k-points, 13 steps) to 20 min (240 atoms, 18 k-points, 25 steps) on 16 vCPUs, summing to 29 min.", "r²SCAN+rVV10 single point with band energies, 2 runs: 9 s (80 atoms, 15 k-points, bands at 1 k-point) and 10 min (240 atoms, 36 k-points, bands at 14 k-points, cell with vacuum) on 16 vCPUs (AMD EPYC).", "HSE06 single point with band energies (80 atoms, 15 k-points, bands at 2 k-points): 41 s on 32 vCPUs (AMD EPYC).", "Together these used 48 vCPU-hours.", "These runs were for 6 cuts of its faces together."]}}